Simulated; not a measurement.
{"formula": "La4RhSi", "space_group": "C2/c", "property": "electric field gradients and quadrupole couplings", "method": {"name": "r²SCAN", "program": "dft", "known_error": "In our tests on 74 crystals, 83 quadrupole couplings of various elements lay typically 10% from the measured ones, and within 25% four times in five, though small ones can be far off."}, "notes": ["The gradients are for atoms at rest. Vzz is the tensor's principal value of largest size. A coupling is the size of eQVzz/h, for the isotope's tabulated quadrupole moment Q (Stone, IAEA, INDC(NDS)-0833, 2021). A site's number counts its element's sites in the structure's order."], "caution": "Some of these results are doubtful; see the notes after them.", "structure": {"cell": {"a": 8.951, "b": 14.278, "c": 6.276, "beta": 119.73}, "sites": [["La", "8f", 0.121, 0.1927, 0.0778], ["La", "8f", 0.215, 0.4348, 0.3205], ["Rh", "4e", 0, 0.0063, 0.25], ["Si", "4e", 0, 0.6212, 0.25]], "relaxed_in": "r²SCAN", "starting_structure": "a calculated one from the Alexandria database"}, "values": {"sites": {"La1": {"Vzz_1e21_V_per_m2": -12.2, "asymmetry": 0.51, "Vzz_axis": "at 40° to its shortest bond (to Si)", "isotope": "139La", "quadrupole_coupling_size_MHz": 60.7, "highest_NQR_line_MHz": 12.7}, "La2": {"Vzz_1e21_V_per_m2": 7.52, "asymmetry": 0.42, "Vzz_axis": "at 73° to its shortest bond (to Rh)", "isotope": "139La", "quadrupole_coupling_size_MHz": 37.5, "highest_NQR_line_MHz": 7.88}, "Rh": {"Vzz_1e21_V_per_m2": 17.8, "asymmetry": 0.22}, "Si": {"Vzz_1e21_V_per_m2": 2.7, "asymmetry": 0.22}}}, "ground_state": {"method": "r²SCAN", "program": "dft", "energy_above_hull_meV_per_atom": 70, "magnetic_order": "none"}, "notes_on_the_results": {"notes": ["At Rh and Si, a coarser mesh of k-points may change the gradient by up to a quarter, or by 0.04 × 10²¹ V/m² where it is small."]}, "run_times": {"this_property": ["r²SCAN single point with electric field gradients, 2 runs (12 atoms): 13 s (288 k-points) and 29 s (576 k-points) on 16 vCPUs (AMD EPYC)."]}}